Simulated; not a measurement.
{"subject": "A step of wet etching: the Si–O bond of SiF₃–OSn(OH)₃, attacked in water by H₃O⁺ (hydrolysis), with 3 further water molecules", "context": "The cluster is a free molecule that stands for one site of a silicate of Sn, with no lattice to hold it. A metal starts with at most four neighbours here, fewer than it has in many solids, and so may react far more easily than its film. Its levels include its uptake of water, which is taken to be fast, so they aren't like for like with a nonmetal's. It can take up only the case's own few waters, which it shares with any second metal, so it may still have too few. The etchant is met in acid baths. Clusters and etchants are crossed systematically, so this needn't be a workable etch, and one step's rate isn't a film's etch rate.", "cluster_smiles": "[OH][Sn]([OH])([OH])[O:2][Si:1](F)(F)F", "etchant_smiles": "[OH3+:3]", "numbered_atoms": "1 is the centre, 2 leaves it, and 3 or an atom like it attacks. Protons on N, O, S and halogens are free to move, so the names are of the starting forms.", "total_charge": 1, "method": {"search": "A learned potential (OrbMol-v2), with a correction for the solvent that we fitted to DFT, searched at random for the complexes, intermediates and saddles, with protons passing directly or by way of the other molecules. It kept only paths on which the named etchant breaks the named bond, though a water may bind the centre too, and which leave the cluster's other bonds whole. So an attack by another of the molecules, on another bond or on a capping group may be faster. It also left out structures with a further bridge to a metal, which can be much lower. Most of that search ran on a quicker network that we taught to copy the potential, which then refined the lowest. A second search tried more of the waters on each metal, and other ways of sharing them and their protons, at the minima and saddles of the likelier paths, and a third did so again at those that then seemed to decide the barrier. DFT converged those that seemed clearly lower, and ωB97M-V chose among them. B3LYP-D4 binds each of a metal's ligands about 10 kJ/mol more weakly than ωB97M-V. That, and its liking for H₃O⁺, were then allowed for in choosing those forms, the paths and the side wells. All structures are closed shells, so no path by way of radicals, or of the solid's own electrons and holes, was searched.", "structures_and_vibrations": "B3LYP-D4 in PySCF, in a C-PCM continuum of water with SMD's radii (but at least 2 Å for metals), then converged the lowest candidates, followed each saddle downhill to both its ends by relaxations in short steps, and gave the vibrations, by differences of its forces. Its basis is def2-SVP on H to F, and def2-TZVP on heavier atoms without the main groups' f functions, with diffuse functions on N, chalcogens and halogens. Every structure, vibration and energy here is from DFT or beyond. ", "energies": "Final energies are single points by PySCF, in the def2-TZVPD basis with density fitting, in SMD's continuum of water at 25 °C, with SMD18's radii for Br and I and at least 2 Å for each metal. Elements past Kr have def2's scalar-relativistic core potentials, and there is no other relativity, no spin–orbit coupling and no counterpoise correction. The second continuum is C-PCM, with 1.2 times the van der Waals radii (1.32 Å for H, and at least 2.4 Å for metals) and no surface tensions. The values in a vacuum are on the same structures. There most ions with two or more negative charges don't bind their last electrons, which only the basis holds in. CCSD(T) is a composite estimate of its basis limit in a vacuum, with ωB97M-V's solvation energy added: Hartree–Fock in quadruple zeta, MP2's correlation extrapolated from triple and quadruple zeta (both by PySCF), and Psi4's DLPNO-CCSD(T) less its local MP2 in triple zeta, with its normal cut-offs, but for a tight one on pairs and looser ones on triples. The bases are jun-cc-pV(n+d)Z for H, B to F and Al to Cl, cc-pwCVnZ for the d block, and aug-cc-pwCVnZ less its highest diffuse shell for the heavier p block, with core potentials from Cu on. The d block's outer cores and the heavier p block's d shells are correlated, and other cores are frozen. On 14 small reactions of ours, the local approximation was 0.014 eV (0.6% of their mean size) from canonical CCSD(T) on average, and at most 0.04 eV (3%), and bound every complex a little too weakly.", "charges_and_bond_orders": "Charges, Wiberg's bond orders (both in intrinsic atomic orbitals) and frontier levels are ωB97M-V's in SMD. Atoms are numbered by their lines in that point's own structure, and angles are in degrees.", "free_energies": "A free energy adds to each method's energy the zero-point and thermal terms of a rigid rotor and harmonic oscillator, with Grimme's free-rotor entropy for soft modes, at 1 mol/L. Each state is the lowest arrangement that was found for it, with no symmetry number or entropy of conformers, so values are for one bond. Changes of conformer and of hydrogen bonds, the moves of protons away from an intermediate's centre or within the reactants' and products' complexes, and a metal's uptake of water are all taken to be fast.", "barriers_and_rates": "The barrier is the largest rise in free energy along the path, from the separate reactants, their complex, or any intermediate that is reached before that rise's top. B3LYP-D4, with estimated thermal terms, judges which minima off the path are so reached. But where such a minimum seemed deep enough to raise the barrier, and its way in lay within about 30 kJ/mol of that top, ωB97M-V at 25 °C settles it for all methods. Every method's barrier is along the path that is lowest by ωB97M-V, which needn't be its own lowest. Rates are Eyring's, with no tunnelling or recrossing. The continuum is that of pure water at 25 °C at every temperature, which is a rough stand-in for a hot or concentrated bath, and its own entropy is counted in the energy. Bringing molecules together costs a gas's entropy here, so a barrier from the separate reactants probably grows too fast with temperature, by roughly 15 kJ/mol in 100 K, and these rates give no reliable activation energy."}, "known_errors": "These calculations missed their check against measurements, in every method. On 31 measured rates of molecules in water, ωB97M-V's barriers are 13 kJ/mol (17%) off on average, which is over a hundredfold in rate. It orders 49 of 53 clearly different pairs of molecules' rates rightly, but its differences are about as far off as the measured ones are large. Against 19 etch rates of Si, Ge and their compounds, each taken as one site's barrier, it's 27 kJ/mol (30%) off, and orders only 16 of 21 clear pairs rightly, so it doesn't predict selectivities. Its 22 activation energies are 30 kJ/mol (51%) too low on average. No molecule tested an oxidation, fluoride's attack on Si, or any bond of Si or Ge but Si–O, and nothing tested HfO₂, ZrO₂, a low-k film or any III–V compound but AlN. For Si–O bonds, ωB97M-V's barriers are 13 kJ/mol (19%) too high on average for four methylsiloxanes with H₃O⁺ and OH⁻, but 30 (30%) too low against six etch rates of silica. Water's own path also runs in such a bath, so a barrier above water's doesn't mean that this etchant slows the step. In our own tests, three new searches in place of the one, with an earlier and less thorough way of following them up, moved 102 barriers by 4 kJ/mol (6%) on average, 13 of them by over 10, and by at most 26. Converging and vibrating the structures again in a triple-zeta basis on every atom moved 21 smaller cases' barriers by 1.2 kJ/mol (1.4%) on average, and by at most 4. The forces leave out the grid's response. Adding it, on a finer grid, moved 34 structures' free energies by 0.3 kJ/mol on average (0.4% of a typical barrier), and by at most 3.", "separate_reactants": {"about": "The zero of every level is the cluster alone at 1 mol/L, and the etchant together with its waters at 1 mol/L, each in the continuum. Its metal has taken up no more water there, so the other levels include any that it then binds.", "cluster": {"centre": "Si6", "centre's_charge": 2.13, "centre's_neighbours": [{"atoms": "Si6–O5", "group": "O(Sn), which leaves", "length_ang": 1.573, "bond_order": 0.87, "charge": -1.03, "hydrogen_bonds_accepted": 0}, {"atoms": "Si6–F7", "group": "F", "length_ang": 1.59, "bond_order": 0.65, "charge": -0.57, "hydrogen_bonds_accepted": 0, "angle_from_the_leaving_atom": 112}, {"atoms": "Si6–F8", "group": "F", "length_ang": 1.59, "bond_order": 0.65, "charge": -0.57, "hydrogen_bonds_accepted": 0, "angle_from_the_leaving_atom": 113}, {"atoms": "Si6–F9", "group": "F", "length_ang": 1.591, "bond_order": 0.65, "charge": -0.57, "hydrogen_bonds_accepted": 0, "angle_from_the_leaving_atom": 113}], "highest_filled_eV": -11.741, "lowest_empty_eV": -0.347, "imaginary_modes_counted_as_real_per_cm": ["26i"]}, "etchant_with_its_waters": {"molecules": "H₃O⁺ + 3 H₂O", "highest_filled_eV": -12.24, "imaginary_modes_counted_as_real_per_cm": ["30i"]}}, "mechanism": "associative: the centre takes a new group, and the bond breaks afterwards", "lowest_path_found": [{"point": "the reactants' complex", "molecules": "SiSnH₈O₆F₃⁺ + 2 H₂O", "free_energy_at_25_C_kJ_per_mol": {"ωB97M-V": -35.4, "PBE0-D3(BJ)": -22.6, "r²SCAN-D4": -37.4, "LC-ωPBE-D3(BJ)": -27.1, "ωB97M-V in C-PCM": -30.3}, "energy_without_thermal_terms_by_ωB97M-V_kJ_per_mol": -124.3, "centre": "Si6", "centre's_charge": 2.11, "centre's_neighbours": [{"atoms": "Si6–O5", "group": "O(Sn), which leaves", "length_ang": 1.561, "bond_order": 0.92, "charge": -1.03, "hydrogen_bonds_accepted": 0}, {"atoms": "Si6–F7", "group": "F", "length_ang": 1.597, "bond_order": 0.64, "charge": -0.57, "hydrogen_bonds_accepted": 0, "angle_from_the_leaving_atom": 115}, {"atoms": "Si6–F8", "group": "F", "length_ang": 1.597, "bond_order": 0.64, "charge": -0.57, "hydrogen_bonds_accepted": 0, "angle_from_the_leaving_atom": 114}, {"atoms": "Si6–F9", "group": "F", "length_ang": 1.591, "bond_order": 0.65, "charge": -0.57, "hydrogen_bonds_accepted": 0, "angle_from_the_leaving_atom": 112}]}, {"point": "saddle 1", "what": "Between the two ends of its descents, Si6–O12 forms and H25 moves from O12 to O4.", "unstable_mode_per_cm": "615i", "that_mode_mostly_changes": ["O12–H25", "O4–H25"], "free_energy_at_25_C_kJ_per_mol": {"ωB97M-V": -7.1, "PBE0-D3(BJ)": 3.0, "r²SCAN-D4": -16.8, "LC-ωPBE-D3(BJ)": -6.8, "ωB97M-V in C-PCM": 0.0}, "energy_without_thermal_terms_by_ωB97M-V_kJ_per_mol": -90.8, "centre": "Si6", "centre's_charge": 2.01, "centre's_neighbours": [{"atoms": "Si6–O5", "group": "O(Sn), which leaves", "length_ang": 1.628, "bond_order": 0.76, "charge": -1.03, "hydrogen_bonds_accepted": 0}, {"atoms": "Si6–F7", "group": "F", "length_ang": 1.682, "bond_order": 0.54, "charge": -0.64, "hydrogen_bonds_accepted": 0, "angle_from_the_leaving_atom": 93}, {"atoms": "Si6–F8", "group": "F", "length_ang": 1.634, "bond_order": 0.59, "charge": -0.6, "hydrogen_bonds_accepted": 0, "angle_from_the_leaving_atom": 122}, {"atoms": "Si6–F9", "group": "F", "length_ang": 1.636, "bond_order": 0.59, "charge": -0.6, "hydrogen_bonds_accepted": 0, "angle_from_the_leaving_atom": 122}, {"atoms": "Si6–O12", "group": "OH", "length_ang": 1.854, "bond_order": 0.45, "charge": -0.77, "hydrogen_bonds_accepted": 2, "angle_from_the_leaving_atom": 91}], "other_changing_bonds": [{"atoms": "O4–H25", "length_ang": 1.181, "bond_order": 0.44}, {"atoms": "O12–H25", "length_ang": 1.235, "bond_order": 0.39}]}, {"point": "intermediate 1", "what": "an adduct", "molecules": "SiSnH₁₀O₇F₃⁺ + H₂O", "free_energy_at_25_C_kJ_per_mol": {"ωB97M-V": -22.6, "PBE0-D3(BJ)": -7.3, "r²SCAN-D4": -26.6, "LC-ωPBE-D3(BJ)": -18.0, "ωB97M-V in C-PCM": -13.3}, "energy_without_thermal_terms_by_ωB97M-V_kJ_per_mol": -116.5, "centre": "Si6", "centre's_charge": 1.98, "centre's_neighbours": [{"atoms": "Si6–O5", "group": "O(Sn), which leaves", "length_ang": 1.645, "bond_order": 0.73, "charge": -1.03, "hydrogen_bonds_accepted": 0}, {"atoms": "Si6–F7", "group": "F", "length_ang": 1.724, "bond_order": 0.48, "charge": -0.62, "hydrogen_bonds_accepted": 1, "angle_from_the_leaving_atom": 93}, {"atoms": "Si6–F8", "group": "F", "length_ang": 1.739, "bond_order": 0.46, "charge": -0.61, "hydrogen_bonds_accepted": 1, "angle_from_the_leaving_atom": 93}, {"atoms": "Si6–F9", "group": "F", "length_ang": 1.631, "bond_order": 0.61, "charge": -0.59, "hydrogen_bonds_accepted": 0, "angle_from_the_leaving_atom": 119}, {"atoms": "Si6–O13", "group": "OH", "length_ang": 1.683, "bond_order": 0.67, "charge": -0.88, "hydrogen_bonds_accepted": 1, "angle_from_the_leaving_atom": 116}]}, {"point": "saddle 2", "what": "Between the two ends of its descents, H21 moves from O11 to O12 and H23 moves from O12 to O5.", "unstable_mode_per_cm": "620i", "that_mode_mostly_changes": ["O5–H23", "O12–H23"], "free_energy_at_25_C_kJ_per_mol": {"ωB97M-V": 6.1, "PBE0-D3(BJ)": 17.7, "r²SCAN-D4": -4.1, "LC-ωPBE-D3(BJ)": 8.8, "ωB97M-V in C-PCM": 14.3}, "energy_without_thermal_terms_by_ωB97M-V_kJ_per_mol": -82.7, "centre": "Si6", "centre's_charge": 2.01, "centre's_neighbours": [{"atoms": "Si6–O5", "group": "O(Sn), which leaves", "length_ang": 1.684, "bond_order": 0.63, "charge": -0.93, "hydrogen_bonds_accepted": 1}, {"atoms": "Si6–F7", "group": "F", "length_ang": 1.631, "bond_order": 0.62, "charge": -0.59, "hydrogen_bonds_accepted": 0, "angle_from_the_leaving_atom": 120}, {"atoms": "Si6–F8", "group": "F", "length_ang": 1.686, "bond_order": 0.53, "charge": -0.64, "hydrogen_bonds_accepted": 0, "angle_from_the_leaving_atom": 92}, {"atoms": "Si6–F9", "group": "F", "length_ang": 1.728, "bond_order": 0.47, "charge": -0.61, "hydrogen_bonds_accepted": 1, "angle_from_the_leaving_atom": 91}, {"atoms": "Si6–O13", "group": "OH", "length_ang": 1.675, "bond_order": 0.68, "charge": -0.88, "hydrogen_bonds_accepted": 1, "angle_from_the_leaving_atom": 114}], "other_changing_bonds": [{"atoms": "O5–H23", "length_ang": 1.225, "bond_order": 0.4}, {"atoms": "O11–H21", "length_ang": 1.731, "bond_order": 0.11}, {"atoms": "O12–H23", "length_ang": 1.197, "bond_order": 0.43}], "other_imaginary_modes_counted_as_real_per_cm": ["134i"]}, {"point": "intermediate 2", "what": "an adduct", "molecules": "SiSnH₁₀O₇F₃⁺ + H₂O", "free_energy_at_25_C_kJ_per_mol": {"ωB97M-V": -21.7, "PBE0-D3(BJ)": -5.7, "r²SCAN-D4": -24.3, "LC-ωPBE-D3(BJ)": -14.9, "ωB97M-V in C-PCM": -17.6}, "energy_without_thermal_terms_by_ωB97M-V_kJ_per_mol": -112.4, "centre": "Si6", "centre's_charge": 2.03, "centre's_neighbours": [{"atoms": "Si6–O5", "group": "OH(Sn), which leaves", "length_ang": 1.807, "bond_order": 0.48, "charge": -0.84, "hydrogen_bonds_accepted": 0}, {"atoms": "Si6–F7", "group": "F", "length_ang": 1.635, "bond_order": 0.59, "charge": -0.59, "hydrogen_bonds_accepted": 0, "angle_from_the_leaving_atom": 90}, {"atoms": "Si6–F8", "group": "F", "length_ang": 1.673, "bond_order": 0.55, "charge": -0.63, "hydrogen_bonds_accepted": 0, "angle_from_the_leaving_atom": 178}, {"atoms": "Si6–F9", "group": "F", "length_ang": 1.628, "bond_order": 0.6, "charge": -0.59, "hydrogen_bonds_accepted": 0, "angle_from_the_leaving_atom": 88}, {"atoms": "Si6–O12", "group": "OH", "length_ang": 1.666, "bond_order": 0.69, "charge": -0.87, "hydrogen_bonds_accepted": 1, "angle_from_the_leaving_atom": 88}]}, {"point": "saddle 3", "what": "Between the two ends of its descents, Si6–O5 breaks.", "unstable_mode_per_cm": "51i", "that_mode_mostly_changes": ["O5–Si6"], "free_energy_at_25_C_kJ_per_mol": {"ωB97M-V": -6.6, "PBE0-D3(BJ)": 9.3, "r²SCAN-D4": -10.5, "LC-ωPBE-D3(BJ)": 4.7, "ωB97M-V in C-PCM": -5.1}, "energy_without_thermal_terms_by_ωB97M-V_kJ_per_mol": -92.5, "centre": "Si6", "centre's_charge": 2.08, "centre's_neighbours": [{"atoms": "Si6–O5", "group": "OH(Sn), which leaves", "length_ang": 2.491, "bond_order": 0.15, "charge": -0.88, "hydrogen_bonds_accepted": 0}, {"atoms": "Si6–F7", "group": "F", "length_ang": 1.605, "bond_order": 0.62, "charge": -0.57, "hydrogen_bonds_accepted": 1, "angle_from_the_leaving_atom": 78}, {"atoms": "Si6–F8", "group": "F", "length_ang": 1.612, "bond_order": 0.61, "charge": -0.59, "hydrogen_bonds_accepted": 0, "angle_from_the_leaving_atom": 174}, {"atoms": "Si6–F9", "group": "F", "length_ang": 1.595, "bond_order": 0.64, "charge": -0.57, "hydrogen_bonds_accepted": 0, "angle_from_the_leaving_atom": 76}, {"atoms": "Si6–O13", "group": "OH", "length_ang": 1.59, "bond_order": 0.86, "charge": -0.93, "hydrogen_bonds_accepted": 0, "angle_from_the_leaving_atom": 83}]}, {"point": "the products' complex", "molecules": "SnH₁₀O₆²⁺ + SiH₂O₂F₃⁻", "free_energy_at_25_C_kJ_per_mol": {"ωB97M-V": -18.3, "PBE0-D3(BJ)": -4.3, "r²SCAN-D4": -22.6, "LC-ωPBE-D3(BJ)": -13.5, "ωB97M-V in C-PCM": 2.0}, "energy_without_thermal_terms_by_ωB97M-V_kJ_per_mol": -113.4, "centre": "Si6", "centre's_charge": 2.02, "centre's_neighbours": [{"atoms": "Si6–O5", "group": "OH₂(Sn), which leaves", "length_ang": 3.666, "bond_order": 0, "charge": -0.7, "hydrogen_bonds_accepted": 0}, {"atoms": "Si6–F7", "group": "F", "length_ang": 1.722, "bond_order": 0.46, "charge": -0.6, "hydrogen_bonds_accepted": 1}, {"atoms": "Si6–F8", "group": "F", "length_ang": 1.63, "bond_order": 0.61, "charge": -0.59, "hydrogen_bonds_accepted": 0}, {"atoms": "Si6–F9", "group": "F", "length_ang": 1.687, "bond_order": 0.53, "charge": -0.64, "hydrogen_bonds_accepted": 0}, {"atoms": "Si6–O11", "group": "OH", "length_ang": 1.678, "bond_order": 0.67, "charge": -0.86, "hydrogen_bonds_accepted": 1}, {"atoms": "Si6–O13", "group": "OH", "length_ang": 1.68, "bond_order": 0.66, "charge": -0.87, "hydrogen_bonds_accepted": 1}]}], "barrier": {"at_25_C_kJ_per_mol": {"ωB97M-V": 41.5, "PBE0-D3(BJ)": 40.3, "r²SCAN-D4": 33.3, "LC-ωPBE-D3(BJ)": 35.9, "ωB97M-V in C-PCM": 44.6}, "range_over_the_methods_kJ_per_mol": 11.3, "that_range_as_percent_of_ωB97M-V's_barrier": 27, "by_ωB97M-V_it_runs": "from the reactants' complex to saddle 2", "its_parts_by_ωB97M-V_kJ_per_mol": {"energy_in_a_vacuum": 75.6, "the_continuum": -33.9, "zero_point_energy": -8.0, "thermal_enthalpy": -6.0, "minus_T_times_entropy": 13.8}, "the_same_rise_by_the_structures'_B3LYP-D4_kJ_per_mol": 44.2}, "rates": [{"celsius": 25, "barrier_by_ωB97M-V_kJ_per_mol": 41.5, "log10_of_the_rate_per_second_with_1_mol_per_L_of_etchant": {"ωB97M-V": 5.5, "PBE0-D3(BJ)": 5.7, "r²SCAN-D4": 7.0, "LC-ωPBE-D3(BJ)": 6.5, "ωB97M-V in C-PCM": 5.0}}, {"celsius": 80, "barrier_by_ωB97M-V_kJ_per_mol": 43.7, "log10_of_the_rate_per_second_with_1_mol_per_L_of_etchant": {"ωB97M-V": 6.4, "PBE0-D3(BJ)": 6.6, "r²SCAN-D4": 7.6, "LC-ωPBE-D3(BJ)": 7.2, "ωB97M-V in C-PCM": 5.9}}, {"celsius": 160, "barrier_by_ωB97M-V_kJ_per_mol": 47.0, "log10_of_the_rate_per_second_with_1_mol_per_L_of_etchant": {"ωB97M-V": 7.3, "PBE0-D3(BJ)": 6.7, "r²SCAN-D4": 8.3, "LC-ωPBE-D3(BJ)": 7.8, "ωB97M-V in C-PCM": 6.9}}], "another_path": {"mechanism": "associative: the centre takes a new group, and the bond breaks afterwards", "points": ["the reactants' complex", {"point": "saddle 4", "what": "Between the two ends of its descents, Si6–O12 forms.", "unstable_mode_per_cm": "91i", "that_mode_mostly_changes": ["Si6–O12"], "free_energy_at_25_C_kJ_per_mol": {"ωB97M-V": -15.0, "PBE0-D3(BJ)": 3.9, "r²SCAN-D4": -14.3, "LC-ωPBE-D3(BJ)": -5.6, "ωB97M-V in C-PCM": -15.0}, "energy_without_thermal_terms_by_ωB97M-V_kJ_per_mol": -100.7, "centre": "Si6", "centre's_charge": 2.05, "centre's_neighbours": [{"atoms": "Si6–O5", "group": "O(Sn), which leaves", "length_ang": 1.589, "bond_order": 0.85, "charge": -1.03, "hydrogen_bonds_accepted": 0}, {"atoms": "Si6–F7", "group": "F", "length_ang": 1.604, "bond_order": 0.63, "charge": -0.58, "hydrogen_bonds_accepted": 0, "angle_from_the_leaving_atom": 119}, {"atoms": "Si6–F8", "group": "F", "length_ang": 1.604, "bond_order": 0.63, "charge": -0.58, "hydrogen_bonds_accepted": 0, "angle_from_the_leaving_atom": 120}, {"atoms": "Si6–F9", "group": "F", "length_ang": 1.632, "bond_order": 0.59, "charge": -0.61, "hydrogen_bonds_accepted": 0, "angle_from_the_leaving_atom": 102}, {"atoms": "Si6–O12", "group": "OH₂", "length_ang": 2.333, "bond_order": 0.21, "charge": -0.76, "hydrogen_bonds_accepted": 0, "angle_from_the_leaving_atom": 87}]}, {"point": "intermediate 3", "what": "an adduct", "molecules": "SiSnH₁₀O₇F₃⁺ + H₂O", "free_energy_at_25_C_kJ_per_mol": {"ωB97M-V": -20.1, "PBE0-D3(BJ)": -4.0, "r²SCAN-D4": -21.6, "LC-ωPBE-D3(BJ)": -14.5, "ωB97M-V in C-PCM": -16.8}, "energy_without_thermal_terms_by_ωB97M-V_kJ_per_mol": -109.1, "centre": "Si6", "centre's_charge": 2.02, "centre's_neighbours": [{"atoms": "Si6–O5", "group": "O(Sn), which leaves", "length_ang": 1.617, "bond_order": 0.79, "charge": -1.04, "hydrogen_bonds_accepted": 0}, {"atoms": "Si6–F7", "group": "F", "length_ang": 1.667, "bond_order": 0.55, "charge": -0.63, "hydrogen_bonds_accepted": 0, "angle_from_the_leaving_atom": 96}, {"atoms": "Si6–F8", "group": "F", "length_ang": 1.626, "bond_order": 0.6, "charge": -0.6, "hydrogen_bonds_accepted": 0, "angle_from_the_leaving_atom": 119}, {"atoms": "Si6–F9", "group": "F", "length_ang": 1.628, "bond_order": 0.6, "charge": -0.6, "hydrogen_bonds_accepted": 0, "angle_from_the_leaving_atom": 120}, {"atoms": "Si6–O12", "group": "OH₂", "length_ang": 1.934, "bond_order": 0.38, "charge": -0.72, "hydrogen_bonds_accepted": 0, "angle_from_the_leaving_atom": 93}], "imaginary_modes_counted_as_real_per_cm": ["52i"]}, {"point": "saddle 5", "what": "Between the two ends of its descents, H21 moves from O13 to O5 and H24 moves from O1 to O13.", "unstable_mode_per_cm": "651i", "that_mode_mostly_changes": ["O5–H21", "O13–H21"], "free_energy_at_25_C_kJ_per_mol": {"ωB97M-V": 11.1, "PBE0-D3(BJ)": 20.4, "r²SCAN-D4": -2.4, "LC-ωPBE-D3(BJ)": 12.8, "ωB97M-V in C-PCM": 13.5}, "energy_without_thermal_terms_by_ωB97M-V_kJ_per_mol": -69.9, "centre": "Si6", "centre's_charge": 2.04, "centre's_neighbours": [{"atoms": "Si6–O5", "group": "O(Sn), which leaves", "length_ang": 1.652, "bond_order": 0.7, "charge": -0.94, "hydrogen_bonds_accepted": 1}, {"atoms": "Si6–F7", "group": "F", "length_ang": 1.623, "bond_order": 0.61, "charge": -0.59, "hydrogen_bonds_accepted": 0, "angle_from_the_leaving_atom": 120}, {"atoms": "Si6–F8", "group": "F", "length_ang": 1.621, "bond_order": 0.61, "charge": -0.59, "hydrogen_bonds_accepted": 0, "angle_from_the_leaving_atom": 124}, {"atoms": "Si6–F9", "group": "F", "length_ang": 1.665, "bond_order": 0.56, "charge": -0.62, "hydrogen_bonds_accepted": 0, "angle_from_the_leaving_atom": 93}, {"atoms": "Si6–O12", "group": "OH₂", "length_ang": 1.87, "bond_order": 0.42, "charge": -0.71, "hydrogen_bonds_accepted": 0, "angle_from_the_leaving_atom": 89}], "other_changing_bonds": [{"atoms": "O1–H24", "length_ang": 1.68, "bond_order": 0.12}, {"atoms": "O5–H21", "length_ang": 1.228, "bond_order": 0.39}, {"atoms": "O13–H21", "length_ang": 1.197, "bond_order": 0.43}]}, {"point": "intermediate 4", "what": "an adduct", "molecules": "SiSnH₁₀O₇F₃⁺ + H₂O", "free_energy_at_25_C_kJ_per_mol": {"ωB97M-V": -1.0, "PBE0-D3(BJ)": 11.1, "r²SCAN-D4": -6.8, "LC-ωPBE-D3(BJ)": 3.7, "ωB97M-V in C-PCM": 2.1}, "energy_without_thermal_terms_by_ωB97M-V_kJ_per_mol": -91.0, "centre": "Si6", "centre's_charge": 2.06, "centre's_neighbours": [{"atoms": "Si6–O5", "group": "OH(Sn), which leaves", "length_ang": 1.696, "bond_order": 0.62, "charge": -0.84, "hydrogen_bonds_accepted": 0}, {"atoms": "Si6–F7", "group": "F", "length_ang": 1.66, "bond_order": 0.56, "charge": -0.62, "hydrogen_bonds_accepted": 0, "angle_from_the_leaving_atom": 91}, {"atoms": "Si6–F8", "group": "F", "length_ang": 1.615, "bond_order": 0.62, "charge": -0.59, "hydrogen_bonds_accepted": 0, "angle_from_the_leaving_atom": 117}, {"atoms": "Si6–F9", "group": "F", "length_ang": 1.619, "bond_order": 0.62, "charge": -0.59, "hydrogen_bonds_accepted": 0, "angle_from_the_leaving_atom": 122}, {"atoms": "Si6–O12", "group": "OH₂", "length_ang": 1.82, "bond_order": 0.46, "charge": -0.72, "hydrogen_bonds_accepted": 0, "angle_from_the_leaving_atom": 89}]}, {"point": "saddle 6", "what": "Between the two ends of its descents, H23 moves from O12 to O1.", "unstable_mode_per_cm": "483i", "that_mode_mostly_changes": ["O12–H23", "O1–H23"], "free_energy_at_25_C_kJ_per_mol": {"ωB97M-V": -7.2, "PBE0-D3(BJ)": 2.5, "r²SCAN-D4": -16.7, "LC-ωPBE-D3(BJ)": -5.5, "ωB97M-V in C-PCM": -0.4}, "energy_without_thermal_terms_by_ωB97M-V_kJ_per_mol": -83.9, "note": "By ωB97M-V, with the thermal terms, it lies under a neighbouring minimum, and so is no barrier from that side.", "centre": "Si6", "centre's_charge": 2.05, "centre's_neighbours": [{"atoms": "Si6–O5", "group": "OH(Sn), which leaves", "length_ang": 1.721, "bond_order": 0.59, "charge": -0.83, "hydrogen_bonds_accepted": 0}, {"atoms": "Si6–F7", "group": "F", "length_ang": 1.674, "bond_order": 0.55, "charge": -0.63, "hydrogen_bonds_accepted": 0, "angle_from_the_leaving_atom": 89}, {"atoms": "Si6–F8", "group": "F", "length_ang": 1.623, "bond_order": 0.61, "charge": -0.59, "hydrogen_bonds_accepted": 0, "angle_from_the_leaving_atom": 118}, {"atoms": "Si6–F9", "group": "F", "length_ang": 1.628, "bond_order": 0.61, "charge": -0.59, "hydrogen_bonds_accepted": 0, "angle_from_the_leaving_atom": 121}, {"atoms": "Si6–O12", "group": "OH", "length_ang": 1.755, "bond_order": 0.54, "charge": -0.81, "hydrogen_bonds_accepted": 1, "angle_from_the_leaving_atom": 90}], "other_changing_bonds": [{"atoms": "O1–H23", "length_ang": 1.169, "bond_order": 0.45}, {"atoms": "O12–H23", "length_ang": 1.241, "bond_order": 0.38}]}, "intermediate 2", "saddle 3", "the products' complex"], "barrier_at_25_C_kJ_per_mol": {"ωB97M-V": 46.5, "PBE0-D3(BJ)": 43.0, "r²SCAN-D4": 35.0, "LC-ωPBE-D3(BJ)": 39.9, "ωB97M-V in C-PCM": 43.8}}, "net_reaction": {"about": "That bond's reaction with the neutral reagent, between separate molecules in the continuum with no explicit water, each at 1 mol/L but for water, which is pure. Against eight measured equilibria, ωB97M-V's net reactions are 28 kJ/mol (109%) too favourable for the four in which HF replaces a borate's OH, and 6 (47%) off on average for the rest.", "smiles": "O + [OH][Sn]([OH])([OH])[O][Si](F)(F)F >> O[Si](F)(F)F + [OH][Sn]([OH])([OH])[OH]", "free_energy_at_25_C_kJ_per_mol": {"ωB97M-V": 1.3, "PBE0-D3(BJ)": 0.8, "r²SCAN-D4": -1.2, "LC-ωPBE-D3(BJ)": 3.6, "CCSD(T)": 1.5, "ωB97M-V in C-PCM": -0.1}, "energy_without_thermal_terms_by_ωB97M-V_kJ_per_mol": 23.3}, "other_saddles_or_held_points": {"about": "These are the structures' own B3LYP-D4 energies, with no thermal terms, above the reactants' complex. None is on the paths above.", "list": [{"between": ["intermediate 2", "an adduct"], "is_a_saddle": true, "energy_kJ_per_mol": 45.9, "changing_bonds_ang": ["Si–O 2.99"]}, {"between": ["the products' complex", "an adduct"], "is_a_saddle": true, "energy_kJ_per_mol": 58.5, "changing_bonds_ang": ["O–Si 2.69"]}]}, "starts_in_the_search": 11319, "doubts": ["Some of these results are doubtful; see the notes after them."], "series": ["SiF₃ bound to a metal through O, in which what changes is the group that leaves", "SiF₃–OSn(OH)₃ with each etchant"], "structures_ang": {"the separate cluster": ["O 2.213 0.956 -1.183", "Sn 0.502 0.003 -1.011", "O 0.722 -1.949 -1.141", "O -1.029 0.568 -2.116", "O 0.092 0.441 0.887", "Si -0.738 0.092 2.177", "F -1.473 1.366 2.779", "F 0.172 -0.476 3.351", "F -1.869 -0.999 1.928", "H 2.603 0.844 -2.068", "H -0.103 -2.384 -1.420", "H -1.092 1.538 -2.183"], "the reactants' complex": ["O -0.900 1.299 -2.872", "Sn -0.781 0.751 -0.958", "O -0.673 0.173 1.164", "O -1.759 -1.188 -1.247", "O 0.954 -0.270 -1.223", "Si 2.098 -1.207 -0.721", "F 1.595 -2.557 -0.035", "F 3.057 -0.535 0.364", "F 3.058 -1.669 -1.903", "O -2.483 1.709 -0.537", "O 0.505 2.418 -0.359", "O -1.169 -2.468 1.012", "O 1.534 1.524 1.928", "H -0.143 0.963 -3.379", "H -0.777 -0.800 1.337", "H -2.714 -1.135 -1.427", "H -2.706 1.624 0.403", "H 0.048 3.273 -0.273", "H 0.127 0.515 1.642", "H 1.599 2.065 2.731", "H 0.994 2.258 0.501", "H -1.823 -2.948 1.546", "H -0.391 -3.047 0.949", "H 2.389 1.072 1.837", "H -1.640 -1.819 -0.479"], "saddle 1": ["O -2.425 -1.105 1.568", "Sn -0.732 -0.719 0.611", "O 0.373 -1.491 2.354", "O -0.380 1.249 1.233", "O 0.996 -0.754 -0.343", "Si 2.257 0.172 -0.796", "F 3.206 -1.156 -1.202", "F 2.400 0.748 -2.318", "F 3.392 0.673 0.271", "O -1.743 -0.171 -1.194", "O -0.906 -2.790 -0.069", "O 1.310 1.717 -0.404", "O -0.720 1.883 -2.305", "H -2.726 -0.334 2.077", "H 1.313 -1.243 2.417", "H -1.148 1.844 1.188", "H -2.709 -0.088 -1.110", "H -0.070 -3.213 -0.338", "H -0.026 -1.316 3.226", "H 0.051 2.007 -1.705", "H -1.361 -3.412 0.527", "H 1.838 2.524 -0.296", "H -1.258 2.684 -2.206", "H -1.390 0.677 -1.668", "H 0.457 1.612 0.483"], "intermediate 1": ["O 0.001 1.520 2.104", "Sn 0.969 0.253 0.608", "O 2.483 -0.205 1.790", "O -0.219 -1.453 1.294", "O -0.457 0.773 -0.644", "Si -2.076 0.484 -0.631", "F -2.037 -0.259 -2.186", "F -2.300 1.236 0.922", "F -3.095 1.599 -1.247", "O 2.069 1.964 -0.168", "O 1.834 -0.937 -0.908", "O 0.226 -1.690 -2.713", "O -2.563 -0.961 0.080", "H -0.968 1.545 1.883", "H 2.364 0.153 2.686", "H -0.224 -1.612 2.255", "H 2.731 2.367 0.423", "H 1.191 -1.259 -1.661", "H 1.534 2.688 -0.542", "H 0.088 1.247 3.036", "H 2.370 -1.694 -0.611", "H 0.552 -1.476 -3.602", "H -0.598 -1.164 -2.600", "H -2.705 -1.686 -0.549", "H -1.170 -1.432 0.982"], "saddle 2": ["O 1.658 -1.490 0.825", "Sn -0.115 -1.131 -0.416", "O 0.268 -2.675 -1.608", "O -1.720 -0.320 -1.632", "O -0.263 0.660 0.616", "Si 0.087 2.250 0.184", "F -0.894 3.454 0.682", "F 1.033 2.481 1.559", "F -0.913 2.115 -1.219", "O 1.302 -0.103 -1.729", "O -1.348 -1.921 0.968", "O -1.026 -0.061 2.782", "O 1.395 2.412 -0.850", "H 1.917 -0.753 1.409", "H -0.270 -3.445 -1.358", "H -1.770 -0.641 -2.550", "H 1.118 -0.198 -2.681", "H -1.240 -2.882 1.057", "H 1.463 0.870 -1.552", "H 2.465 -1.772 0.357", "H -1.318 -0.935 2.391", "H -1.830 0.406 3.070", "H -0.619 0.418 1.763", "H 2.240 2.590 -0.407", "H -1.619 0.668 -1.663"], "intermediate 2": ["O -0.848 2.137 -0.898", "Sn -0.007 0.349 -1.067", "O 1.924 1.246 -0.530", "O 0.249 0.758 -3.212", "O -0.326 -0.160 0.972", "Si -0.750 -1.721 1.777", "F 0.674 -2.360 1.289", "F -1.166 -3.140 2.560", "F -0.718 -0.919 3.193", "O -1.972 -0.466 -1.463", "O 0.830 -1.384 -1.542", "O -2.061 -1.811 0.753", "O 1.437 1.596 2.064", "H -0.190 2.845 -0.990", "H 1.947 1.472 0.445", "H 0.296 1.695 -3.475", "H -2.208 -1.033 -0.663", "H 1.096 -1.864 -0.739", "H 2.699 0.684 -0.713", "H 1.146 2.472 2.365", "H 0.208 0.451 1.544", "H -2.678 0.197 -1.568", "H -2.602 -2.612 0.834", "H 2.055 1.276 2.741", "H 0.966 0.291 -3.679"], "saddle 3": ["O 2.000 -0.280 -1.755", "Sn 0.408 -0.172 -0.560", "O 1.802 0.714 0.912", "O 0.166 1.944 -1.194", "O -1.057 0.181 0.766", "Si -3.334 1.055 0.259", "F -2.427 2.369 0.087", "F -4.804 1.697 0.089", "F -3.412 0.613 1.789", "O -1.030 -0.992 -1.726", "O 0.899 -2.093 0.367", "O 3.045 -1.479 1.823", "O -3.282 -0.036 -0.897", "H 1.785 -0.769 -2.566", "H 2.355 1.435 0.564", "H 0.278 2.135 -2.143", "H -0.852 -0.926 -2.678", "H 0.178 -2.490 0.889", "H 2.414 0.046 1.328", "H -0.728 0.588 1.583", "H 1.704 -2.058 0.961", "H 3.918 -1.735 1.482", "H 3.069 -1.665 2.777", "H -2.421 -0.443 -1.243", "H -0.672 2.361 -0.913"], "the products' complex": ["O -0.667 1.681 -0.385", "Sn -0.417 -0.075 -1.608", "O -0.082 1.187 -3.111", "O -0.334 -1.906 -2.389", "O -1.034 -1.072 0.179", "Si 1.162 0.292 2.779", "F 0.654 1.636 1.828", "F 1.513 1.337 3.979", "F 1.671 -0.999 3.737", "O 1.607 -0.033 -0.915", "O 2.286 -0.052 1.582", "O -2.591 0.176 -1.861", "O -0.385 -0.340 2.607", "H -0.182 1.688 0.489", "H 0.034 0.708 -3.949", "H -0.209 -1.867 -3.352", "H -3.152 -0.546 -1.520", "H 2.152 0.650 -1.346", "H 1.854 -0.034 0.074", "H -1.586 1.950 -0.211", "H 2.847 -0.824 1.757", "H -2.889 0.359 -2.771", "H -0.901 -2.037 0.181", "H -0.546 -1.147 3.121", "H -0.802 -0.730 1.105"], "saddle 4": ["O -3.005 -0.435 0.741", "Sn -1.191 -0.110 -0.022", "O -0.232 -0.981 1.698", "O -0.867 1.828 0.419", "O 0.532 -0.318 -1.014", "Si 1.799 0.418 -1.628", "F 3.250 0.100 -1.025", "F 1.638 1.894 -2.235", "F 2.002 -0.366 -3.045", "O -2.057 0.442 -1.982", "O -1.436 -2.213 -0.665", "O 1.819 1.726 0.303", "O 2.229 -0.270 2.215", "H -3.367 0.381 1.124", "H 0.718 -0.708 1.917", "H -1.398 2.135 1.171", "H -1.662 0.015 -2.764", "H -2.344 -2.495 -0.875", "H -0.749 -0.952 2.522", "H 2.412 -0.079 3.150", "H -0.875 -2.488 -1.412", "H 2.055 1.126 1.043", "H 2.881 -0.941 1.954", "H -3.022 0.332 -2.062", "H 0.873 1.958 0.471"], "intermediate 3": ["O -2.330 -0.902 1.863", "Sn -0.630 -0.552 0.887", "O 0.516 -1.447 2.547", "O -0.134 1.312 1.516", "O 1.035 -0.759 -0.179", "Si 2.336 0.083 -0.640", "F 3.333 -1.235 -0.854", "F 3.319 0.712 0.493", "F 2.515 0.520 -2.198", "O -1.690 0.049 -0.908", "O -0.966 -2.631 0.212", "O 1.420 1.781 -0.501", "O -0.521 1.908 -2.373", "H -2.598 -0.121 2.375", "H -0.007 -1.933 3.211", "H -0.902 1.877 1.697", "H -2.629 0.270 -0.781", "H -1.894 -2.892 0.070", "H 1.260 -2.024 2.297", "H -1.013 2.739 -2.477", "H -0.475 -2.889 -0.589", "H 0.850 1.814 0.332", "H -0.296 1.621 -3.274", "H -1.281 0.770 -1.480", "H 0.780 1.929 -1.247"], "saddle 5": ["O 2.334 0.473 -0.421", "Sn 0.557 -0.387 -0.839", "O 0.185 0.657 -2.502", "O 1.058 -1.606 0.971", "O -0.439 0.884 0.560", "Si -1.951 1.176 1.158", "F -2.636 0.121 2.183", "F -2.910 2.376 0.638", "F -1.370 2.115 2.404", "O -1.074 -1.589 -0.983", "O 1.694 -2.027 -1.820", "O -2.668 0.183 -0.256", "O 1.482 1.978 1.522", "H 2.666 0.967 -1.190", "H 1.220 -2.513 -2.519", "H 0.471 -1.458 1.735", "H -1.025 -2.383 -0.426", "H 2.558 -1.774 -2.195", "H -0.598 0.315 -2.963", "H 1.699 1.661 2.416", "H 0.459 1.482 1.146", "H -3.624 0.006 -0.251", "H -2.153 -0.669 -0.552", "H 2.098 1.508 0.881", "H 1.967 -1.493 1.303"], "intermediate 4": ["O 0.821 0.048 -1.602", "Sn -1.088 0.240 -0.973", "O -1.366 -1.720 -1.957", "O -0.666 1.886 0.378", "O -0.284 -1.037 0.745", "Si 1.143 -1.791 1.266", "F 0.283 -3.006 2.001", "F 1.866 -2.807 0.240", "F 1.858 -1.387 2.661", "O -1.656 1.419 -2.486", "O -2.811 -0.224 -0.081", "O 2.089 -0.439 0.499", "O 1.632 1.871 1.700", "H 1.099 0.789 -2.166", "H -2.274 -1.945 -2.229", "H 0.207 1.902 0.878", "H -2.615 1.568 -2.468", "H -3.103 0.502 0.496", "H -0.792 -1.881 -2.727", "H 2.221 2.621 1.512", "H -1.094 -1.449 1.100", "H 2.055 0.425 1.007", "H 1.727 -0.202 -0.442", "H 1.531 1.852 2.667", "H -0.784 2.766 -0.021"], "saddle 6": ["O 0.846 0.045 -1.552", "Sn -1.118 0.206 -0.912", "O -1.349 -1.676 -2.022", "O -0.676 1.783 0.489", "O -0.325 -1.120 0.687", "Si 1.154 -1.755 1.296", "F 0.276 -2.930 2.102", "F 1.915 -2.881 0.409", "F 1.771 -1.237 2.711", "O -1.522 1.447 -2.423", "O -2.899 -0.238 -0.138", "O 2.042 -0.499 0.452", "O 1.685 1.925 1.619", "H 1.171 0.824 -2.035", "H -2.260 -1.929 -2.259", "H 0.239 1.844 0.920", "H -2.474 1.630 -2.481", "H -3.152 0.407 0.543", "H -0.813 -1.757 -2.832", "H 2.226 2.678 1.330", "H -1.105 -1.583 1.044", "H 2.077 0.363 0.937", "H 1.537 -0.195 -0.641", "H 1.655 1.978 2.588", "H -0.901 2.673 0.166"]}, "notes_on_the_results": {"doubts": ["For saddle 2: a further imaginary mode of 134i cm⁻¹ remained, though it was pushed along that mode and relaxed again."]}, "run_times": ["search by a learned potential (OrbMol-v2) plus a model of solvation (25 atoms): 797 s on 32 vCPUs (AMD EPYC).", "convergence of saddles, with the descents to their ends, by B3LYP-D4 in C-PCM water, in PySCF, 11 runs (25 atoms): 399 to 1,162 s each on 8 vCPUs (AMD EPYC).", "relaxation of the lowest candidates by B3LYP-D4 in C-PCM water, in PySCF, 7 runs (12 to 25 atoms): 216 to 680 s each on 8 vCPUs (AMD EPYC, Intel Xeon).", "search by a learned potential (OrbMol-v2) plus a model of solvation, 5 runs (12 to 25 atoms): 83 to 1,796 s each on 16 vCPUs (AMD EPYC, Intel Xeon).", "vibrations by B3LYP-D4 in C-PCM water, in PySCF, 14 runs (12 to 25 atoms): 145 to 2,143 s each on 16 vCPUs (AMD EPYC, Intel Xeon).", "def2-TZVPD single points in PySCF, in four functionals in SMD water, and in ωB97M-V also in C-PCM and a vacuum, 13 runs (25 atoms): 495 to 901 s each on 8 vCPUs (AMD EPYC, Intel Xeon).", "relaxation of the lowest candidates by B3LYP-D4 in C-PCM water, in PySCF, 4 runs (3 to 13 atoms): 16 to 108 s each on 4 vCPUs (AMD EPYC).", "vibrations by B3LYP-D4 in C-PCM water, in PySCF, 4 runs (3 to 13 atoms): 7 to 149 s each on 4 vCPUs (AMD EPYC, Intel Xeon).", "search by a learned potential (OrbMol-v2) plus a model of solvation, 3 runs (3 to 9 atoms): 10 to 143 s each on 4 vCPUs (AMD EPYC).", "def2-TZVPD single points in PySCF, in four functionals in SMD water, and in ωB97M-V also in C-PCM and a vacuum, 5 runs (3 to 13 atoms): 18 to 291 s each on 4 vCPUs (AMD EPYC)."]}